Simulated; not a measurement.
{"formula": "Ti12AuIn3", "space_group": "P4/mmm", "property": "Bader charges", "method": {"name": "r²SCAN, with Bader's analysis of the density", "program": "our DFT code", "known_error": "In our tests on over 100 crystals, our DFT code's and VASP's mean charges of an element differed by 0.01 e in the median, and by about 0.3 e at most, in perchlorates, where our DFT code's match a calculation with all the electrons."}, "notes": ["Sites are numbered by element in the order of the structure's list, and are given only where an element's atoms differ by 0.05 e or more.", "A Bader charge is not an oxidation state: in a salt it's usually smaller, and in an alloy it also counts how the atoms share the space.", "Our own script averages the atoms' charges, and gives any maximum of the density on a bond between two like atoms of a non-metal or metalloid to those atoms.", "The values leave out spin–orbit coupling.", "The remaining notes are on the crystal's structure and ground state.", "r²SCAN can give a metal moments that are too large, or that the real one lacks, and can choose the wrong order."], "caution": "Some of these results are doubtful; see the notes after them.", "structure": {"cell": {"a": 4.199, "c": 16.58}, "sites": [["Ti", "1a", 0, 0, 0], ["Ti", "1b", 0, 0, 0.5], ["Ti", "2g", 0, 0, 0.2439], ["Ti", "4i", 0, 0.5, 0.1177], ["Ti", "4i", 0, 0.5, 0.372], ["Au", "1c", 0.5, 0.5, 0], ["In", "1d", 0.5, 0.5, 0.5], ["In", "2h", 0.5, 0.5, 0.2455]], "relaxed_in": "r²SCAN", "starting_structure": "a calculated one from the Alexandria database"}, "values": {"mean_charges_e": null}, "ground_state": {"method": "r²SCAN", "program": "our DFT code", "energy_above_hull_meV_per_atom": 31, "magnetic_order": "ferromagnetic"}, "notes_on_the_results": {"notes": ["A run for this analysis departs from the ground state's: the energy differs by over 25 meV per atom and a moment differs by 1.06 μB. So one of the two isn't converged, or they are in different states. For that reason its figures, which follow, don't count as the crystal's values.", "Bader charges, in e, as each element's mean: Ti +0.62, Au −2.52 and In −1.63.", "Where an element's atoms differ, their charges by site are: Ti1 +0.71, Ti2 +0.54, Ti3 +0.58, Ti4 +0.70 and Ti5 +0.55.", "The atoms' regions have mean volumes, in Å³, of: Ti 15.0, Au 28.9 and In 27.9.", "The remaining notes are on the crystal's structure and ground state.", "A further run with spin–orbit coupling ended with markedly other moments than the ground state's, which may or may not be the coupling's doing."]}, "run_times": {"this_property": ["Our DFT code, r²SCAN single point with Bader charges (16 atoms, 726 k-points, spin-polarised): 3.4 min on 16 vCPUs (Intel Xeon)."]}}